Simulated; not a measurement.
{"formula": "CsK2AcI6", "space_group": "R3", "property": "orbital make-up of the electronic states", "method": {"name": "r²SCAN+rVV10, with Löwdin's projections of the states", "program": "our DFT code", "known_error": "In our tests on 61 crystals, our DFT code and VASP agreed within 0.05 eV on a centre and 1 point on a share nine times in ten, but another choice of orbitals often changes a share by 10 to 60% of itself, and typically moves a centre by 0.1 eV, or by 0.3 for an early metal's d and 0.7 for a metal's p."}, "notes": ["Our DFT code projects the states on free atoms' orbitals, made orthogonal by Löwdin's method, and our own script averages over energy, so counts and shares are approximate.", "A shell's centre is the mean energy of the middle 80% of its filled states, over all its element's atoms, and its marks are the means around their 10% and 90% points. Its count includes its share of the bonds, so a formally empty shell has one too.", "Energies are from the valence-band top, and states are counted down to −12 eV, or −17 for Cs 5p, K 3p, Ac 6d and I 5p. A shell may have gaps between its marks, so its centre is a mean and needn't be a level. Weight in a distant band can pull a mark far out, and the centre too.", "The shares of the highest filled and the lowest empty state are means over any states that are degenerate with them. Those within 0.3 eV can differ, since a flatter band nearby can outweigh that state.", "The rest of the states lies in shells that aren't named, such as most elements' outer s, or in no orbital, as between the atoms. At the lowest empty state it is so large that the named shells are a poor description. Most metals' empty p shells aren't projected on, so their neighbours' counts and shares take in part of that weight.", "The empty d shell of Cs isn't projected on, so the other atoms' shares take in part of that weight.", "The d shell of Ac is wide enough to take in part of the neighbours' states, so its weight in the filled states can be too high.", "The f shell of Ac is empty in the free atom, so its count is mixed in from other states, and its weight in the filled states depends much on the projection.", "These states are calculated without spin–orbit coupling, which would split Cs 5p and I 5p.", "The remaining notes are on the crystal's structure and ground state.", "The gap of a halide in r²SCAN+rVV10 is typically 25 to 35% too narrow, by our tests.", "With spin–orbit coupling a gap in r²SCAN+rVV10 is usually too narrow, so it needn't be nearer the real one than the gap without."], "values": {"filled_shells": {"Cs 5p": {"electrons_per_atom": 6.0, "centre_eV": -6.96, "lower_mark_eV": -7.0, "upper_mark_eV": -6.9}, "K 3p": {"electrons_per_atom": 6.0, "centre_eV": -12.31, "lower_mark_eV": -12.4, "upper_mark_eV": -12.2}, "Ac 6d": {"electrons_per_atom": 1.7, "centre_eV": null, "lower_mark_eV": null, "upper_mark_eV": -0.7}, "Ac 5f": {"electrons_per_atom": 0.5, "centre_eV": -1.29, "lower_mark_eV": -9.7, "upper_mark_eV": -0.1}, "I 5p": {"electrons_per_atom": 5.5, "centre_eV": -0.67, "lower_mark_eV": -1.4, "upper_mark_eV": -0.1}}, "shares_within_0.3_eV_of_the_valence_band_top_percent": {"I 5p": 97, "Ac 5f": 1, "the rest": 1}, "shares_within_0.3_eV_of_the_conduction_band_bottom_percent": {"Ac 6d": 77, "I 5p": 9, "the rest": 14}, "shares_of_the_highest_filled_state_percent": {"I 5p": 96, "Ac 5f": 3, "the rest": 1}, "shares_of_the_lowest_empty_state_percent": {"Ac 6d": 8, "I 5p": 2, "Ac 5f": 1, "the rest": 90}}, "structure": {"cell": {"a": 8.818, "c": 23.097}, "sites": [["Cs", "3a", 0, 0, 0], ["K", "3a", 0, 0, 0.2034], ["K", "3a", 0, 0, 0.7254], ["Ac", "3a", 0, 0, 0.5255], ["I", "9b", 0.0343, 0.3406, 0.116], ["I", "9b", 0.0812, 0.7227, 0.2836]], "relaxed_in": "r²SCAN+rVV10", "starting_structure": "a calculated one from the Alexandria database"}, "ground_state": {"method": "r²SCAN+rVV10", "program": "our DFT code", "energy_above_hull_meV_per_atom": 70, "magnetic_order": "none"}, "notes_on_the_results": {"notes": ["Part of Ac 6d lies far down, among the s bands, which pull its lower mark down to −10.8 eV, and can pull its centre too, which comes out at −2.28 eV, so neither is given as a value.", "The highest energy at which Cs 5p holds most of the states is −6.89 eV, and the next band begins 5.10 eV above that. The highest energy at which K 3p holds most of the states is −12.19 eV, and the next band begins 1.15 eV above that."]}, "run_times": {"this_property": ["Our DFT code, r²SCAN+rVV10 single point with density of states (10 atoms, 4×4×4 k-mesh, 8×8×8 k-mesh for the density of states): 2.8 min on 16 vCPUs (Intel Xeon)."]}}